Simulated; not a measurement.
{"molecule": "ZnEt2(AsH3)", "what": "The cross section and rate for the ionisation of (arsine)diethylzinc by electrons, with its polarisability, in the gas", "formula": "C4H13AsZn", "ligands": {"Et": "ethyl", "AsH3": "arsine"}, "about": "Each species is calculated as one molecule in vacuum, in its lowest form found. Molecules are chosen to fill series, and some have never been made.", "series": ["The ions of Zn(AsH3)X2, in the gas", "The ions of ZnEt2L (L neutral), in the gas"], "method": {"structure": "The lowest form found of the neutral, a singlet, from starts that the learned potential OrbMol-v2 proposed. It was relaxed in ωB97X-D3(BJ), in PySCF.", "cross_section": "The binary-encounter-Bethe (BEB) model of Kim and Rudd (Phys. Rev. A 50, 3954), a formula with no fitted constant, on the binding and kinetic energies of Hartree–Fock orbitals from PySCF 2.15.1. Those are in def2-TZVP. The level with the largest share (100%) of the orbital that ωB97X-D3(BJ)'s ion lacks is moved to ωB97M-V's vertical ionisation energy, as is any that lies above that, and the others keep Hartree–Fock's energies, which are often too deep. The rates depend strongly on those levels, so they're rougher than the peak. It's the total over all the ions that a collision gives, but leaves out excitation followed by autoionisation. Orbitals of like energies are listed together. Atoms beyond Ne have that basis uncontracted, and SBKJC core potentials, after Huo and Kim (Chem. Phys. Lett. 319, 576). Ionisation from those cores is left out.", "on_G₀W₀'s_levels": "The same sum, on ωB97X-D3(BJ)'s orbitals in that basis, with their binding energies from PySCF's G₀W₀ (density-fitted, by analytic continuation), and with no level moved. Each estimates a band of the photoelectron spectrum, without spin–orbit coupling, though beyond about 20 eV a real band often breaks up into satellites. Levels that DFT puts deeper than 40 eV only keep DFT's energies, and are marked so. A level's make-up is Löwdin's, in the free atoms' orbitals.", "dipole_and_polarisability": "ωB97M-V without its VV10 term, in PySCF, with all electrons in x2c-TZVPPall and diffuse functions. The polarisability is the electronic part alone, from the dipole in small static fields."}, "checks_against_measurements": ["On 13 measured peak cross sections of main-group molecules (etchants, CO2 and halides of Si, Ga, Ge and Sn), BEB on Hartree–Fock's levels is off by a mean of 1.54 Å² (20.6%), and it misses the limits that were set beforehand (20% in values, 50% in their differences, and 85% of those with the right sign). Its mean signed error is -9.8%, and its largest is 3.71 Å². Its differences between related molecules are 38% off, and 10 of the 11 that are clearly not zero have the right sign. On those 13, BEB on G₀W₀'s levels is off by 22.7%, and misses the limits too. On 7 more (alcohols, oxides of nitrogen and C2H2), which are too few to judge, the two are off by 12.5% and 20.6%, or 16.1% and 19.5% with a rough value for SiMe4.", "The rates, and the cross sections away from the peak, aren't checked.", "On 240 measured photoelectron bands up to 20 eV, of 50 small closed-shell molecules with no metal (matched in order), G₀W₀ is off by a mean of 0.24 eV (1.6%) and at most 1.0 eV, which passes the limit of 3% that was set beforehand. On 58 measured first bands of closed shells, many with heavy atoms, G₀W₀ is off by a mean of 0.15 eV (1.3%) and at most 0.5 eV, which passes the limit of 3% that was set beforehand. Radicals' aren't checked.", "On 16 measured polarisabilities (of hydrides, halides, three metallocenes and OsO4), ωB97M-V is off by a mean of 0.31 Å³ (3.6%), which passes the limit of 6% that was set beforehand, as do its trends. It had no case like this one, so this counts as unchecked."], "vertical_ionisation_energy_eV": {"ωB97M-V": 8.37, "PBE0-D3(BJ)": 8.04, "r²SCAN-D4": 7.91, "B2GP-PLYP-D3(BJ)": 8.23, "CCSD(T)": 8.36}, "Hartree–Fock_orbitals_[binding_eV,kinetic_eV,electrons]": [[9.0, 32.6, 2, "moved to the ionisation energy"], [9.9, 30.6, 2], [11.7, 20.1, 2], [12.6, 28.9, 4], [13.2, 32.8, 4], [14.0, 15.2, 2], [14.0, 17.1, 2], [15.1, 26.6, 4], [15.6, 25.7, 4], [20.0, 238.8, 2], [20.7, 294.3, 8], [21.9, 49.7, 2], [22.3, 74.4, 2], [23.5, 11.2, 2], [26.9, 35.1, 4], [105.2, 151.2, 6], [157.5, 79.2, 2], [304.6, 436.0, 8]], "BEB_cross_section_Å²": {"10 eV": 0.353, "12 eV": 1.07, "15 eV": 3.08, "20 eV": 7.61, "30 eV": 13.8, "50 eV": 18.6, "70 eV": 19.5, "100 eV": 18.8, "200 eV": 14.9, "500 eV": 8.86, "1000 eV": 5.45}, "its_peak": {"eV": 70, "Å²": 19.5}, "BEB_rate_coefficient_for_Maxwellian_electrons_m³_per_s": {"kT = 2 eV": {"value": 6.3e-16, "with_the_methods'_highest_and_lowest_ionisation_energies": [6.3e-16, 7.6e-16]}, "kT = 3 eV": {"value": 4.6e-15, "with_the_methods'_highest_and_lowest_ionisation_energies": [4.6e-15, 5.1e-15]}, "kT = 5 eV": {"value": 2.8e-14, "with_the_methods'_highest_and_lowest_ionisation_energies": [2.8e-14, 3e-14]}, "kT = 10 eV": {"value": 1.4e-13, "with_the_methods'_highest_and_lowest_ionisation_energies": [1.4e-13, 1.4e-13]}}, "on_G₀W₀'s_levels": {"G₀W₀_levels_[binding_eV,kinetic_eV,electrons,make-up]": [[8.5, 34.1, 2, "80% C 2p"], [9.5, 37.2, 2, "32% C 2p, 30% As 4p"], [11.3, 22.9, 2, "34% As 4p, 25% C 2p"], [11.9, 32.6, 4, "50% C 2p, 46% H 1s"], [12.4, 37.1, 4, "74% C 2p, 20% H 1s"], [13.3, 19.3, 2, "48% H 1s, 36% As 4p"], [13.5, 16.7, 2, "51% H 1s, 44% As 4p"], [14.2, 38.5, 4, "55% C 2p, 29% H 1s"], [14.6, 35.8, 2, "60% C 2p, 31% H 1s"], [14.6, 45.9, 2, "56% C 2p, 30% H 1s"], [15.9, 265.2, 6, "87% Zn 3d"], [16.0, 299.5, 4, "98% Zn 3d"], [19.4, 35.9, 2, "39% C 2s, 37% H 1s"], [19.6, 42.7, 2, "38% C 2s, 34% H 1s"], [21.0, 10.3, 2, "62% As 4s, 35% H 1s"], [23.4, 35.4, 4, "60% C 2s, 30% H 1s"], [89.6, 150.6, 6, "100% Zn 3p", "DFT's"], [136.9, 78.8, 2, "99% Zn 3s", "DFT's"], [278.8, 435.6, 8, "99% C 1s", "DFT's"]], "BEB_cross_section_Å²": {"10 eV": 0.349, "12 eV": 1.09, "15 eV": 3.59, "20 eV": 8.4, "30 eV": 15.1, "50 eV": 20.2, "70 eV": 21.1, "100 eV": 20.4, "200 eV": 16.3, "500 eV": 9.79, "1000 eV": 6.05}, "its_peak": {"eV": 71, "Å²": 21.1}, "BEB_rate_coefficient_for_Maxwellian_electrons_m³_per_s": {"kT = 2 eV": 6.8e-16, "kT = 3 eV": 5e-15, "kT = 5 eV": 3.1e-14, "kT = 10 eV": 1.5e-13}, "agreement": "Its first level, at 8.51 eV, is 2% above ωB97M-V's vertical ionisation energy. Its peak is 8% above that on Hartree–Fock's levels, and its rate at kT = 3 eV is 10% above theirs."}, "in_ωB97M-V": {"dipole_moment_D": 1.32, "mean_polarisability_Å³": 16.9}, "atoms_in_ωB97X-D3(BJ)_Å": "Zn 0.000 0.000 0.000; C -1.227 2.568 -0.778; C -1.454 1.323 0.094; H -0.279 3.078 -0.531; H -2.029 3.319 -0.666; H -1.176 2.312 -1.850; H -2.409 0.845 -0.185; H -1.581 1.630 1.150; C 2.599 -1.447 0.292; C 1.162 -1.571 -0.233; H 3.146 -0.628 -0.206; H 2.625 -1.237 1.375; H 3.191 -2.366 0.134; H 1.182 -1.822 -1.309; H 0.664 -2.433 0.250; As 1.893 1.791 1.332; H 3.365 2.101 1.163; H 2.039 1.306 2.760; H 1.502 3.200 1.721", "run_times": ["ωB97X-D3(BJ) relaxations of a neutral species, with its vibrations, and its single points in four functionals and with spin–orbit coupling, and its ions at that structure, its Hartree–Fock orbitals and its dipole in small fields, in PySCF (19 atoms): 1,023 s on 8 vCPUs (AMD EPYC).", "ωB97X-D3(BJ) single points of a neutral and its cation, with the neutral's Hartree–Fock orbitals and G0W0 levels, in PySCF (19 atoms): 185 s on 8 vCPUs (Intel Xeon)."]}